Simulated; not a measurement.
{"material": "amorphous Ge₃₀As₇S₃₅Te₂₈", "family": "infrared chalcogenide glasses", "design": {"base": "S", "second": "Ge", "second_percent": 30, "third": "As", "third_percent": 7, "fourth": "Te", "fourth_percent": 28}, "nominal_atomic_percent": {"As": 7.0, "Ge": 30.0, "S": 35.0, "Te": 28.0}, "method": "One cell of this glass, which learned potentials quenched from the melt and DFT then relaxed. One cell's values scatter about the glass's. The melts were cooled under a load, which was chosen to bring six trial glasses near their measured densities. So fast a quench leaves more disorder than a real glass has, and the composition may really crystallise or unmix. VASP then calculated the cells in r²SCAN+rVV10 at one k-point, without spin. A cell counts as relaxed if no force is over 0.15 eV/Å. A learned potential proposes how the ions follow a strain or a field, and directions in which it slides are pinned. That can leave one cell's modulus a fifth too high. The moduli are Voigt's averages, an upper bound. Neighbours are counted within 0.4 Å of the sum of their covalent radii but not across four-membered rings, and their means are over the atoms. The mean bond length averages each kind of bond's median. The formation energy is from the elements' crystals and molecules, whose runs had their own cutoff and k-meshes, with no correction. The electrons' responses are plain r²SCAN's. The spectrum is of independent electrons on a finer mesh, with the empty bands raised by HSE06's shift. Tauc's line is fitted where α is 100,000 to 400,000 per cm. The index is at 1550 nm, from that spectrum alone. The index leaves out the defects' absorption, below the Tauc gap or under 0.25 eV in r²SCAN. A nearly gapless cell's index can be a fifth from the others'.", "check_against_measurements": {"summary": "Against measurements on chalcogenide films and glasses, this method's mean error, and its root-mean-square error in a change, were: density 3% low and 4% (32 cases, and 1 with no value); Young's modulus 14% low and 20% (32 cases); index 7% high and 11% (18 cases); dielectric constant κ 4% high and 24% (8 cases, and 2 with no value); Tauc gap 22% low and 29% (27 cases). Over amorphous materials of all sorts, they were 1% high and 2% for 50 bond lengths, and 1% high and 13% for 53 coordination numbers. Between like materials the Tauc gap did no better than predicting no change. There were too few cases to judge dielectric constant κ. No formation energy or thermal conductivity was compared.", "properties": {"density": {"bar": "met", "least_change_taken_as_resolved": "10%"}, "Young's modulus": {"bar": "missed, with an error in a change of 20%, against a bar of 13% and 44% for predicting no change", "least_change_taken_as_resolved": "22%"}, "refractive index": {"bar": "missed, with an error in a change of 11%, against a bar of 3.5% and 22% for predicting no change", "least_change_taken_as_resolved": "13%"}, "mean bond length": {"bar": "missed, with an error in a change of 2.7% among films, against a bar of 2% and 22% for predicting no change", "least_change_taken_as_resolved": "4%"}, "mean coordination number": {"bar": "missed, with an error in a change of 13% (15% among films), against a bar of 10% and 69% for predicting no change", "least_change_taken_as_resolved": "17%"}}, "failed": {"Tauc gap, between like materials": "an error in a change of 29%, against a bar of 9% and 24% for predicting no change"}}, "atoms_in_the_cell": {"As": 8, "Ge": 30, "S": 35, "Te": 28}, "density_g_per_cm3": 4.232, "youngs_modulus_gpa": 20.357, "mean_coordination": 2.693, "mean_bond_length_angstrom": 2.439, "formation_energy_ev_per_atom": -0.1, "bulk_modulus_gpa": 16.201, "shear_modulus_gpa": 7.887, "failures": [], "structure_from_the_learned_potential": {"cubic_cell_side_angstrom": 14.233, "positions_angstrom": {"As": [[13.468, 3.139, 11.062], [5.528, 10.428, 13.234], [13.883, 8.713, 1.08], [6.476, 12.73, 12.685], [8.135, 3.285, 13.043], [0.387, 6.663, 14.005], [7.364, 9.355, 11.905], [2.523, 7.467, 13.134]], "Ge": [[11.282, 1.286, 13.019], [12.309, 1.112, 2.241], [7.884, 9.071, 3.448], [9.084, 4.884, 9.103], [1.513, 3.544, 4.173], [1.521, 8.819, 2.701], [4.681, 13.079, 5.685], [11.597, 13.654, 5.009], [12.657, 11.613, 13.211], [4.675, 10.46, 3.127], [9.564, 2.134, 4.028], [5.15, 0.846, 0.128], [10.374, 6.912, 2.94], [6.303, 3.329, 3.566], [6.496, 6.962, 11.727], [6.666, 11.324, 7.951], [7.739, 7.186, 0.684], [2.465, 5.852, 11.303], [0.4, 9.5, 5.996], [1.339, 9.186, 11.646], [8.648, 12.64, 9.753], [13.839, 6.443, 4.45], [3.169, 2.001, 6.643], [3.825, 10.013, 6.758], [0.124, 3.416, 0.226], [13.069, 5.496, 10.375], [8.245, 1.023, 7.193], [8.275, 6.881, 6.062], [6.259, 3.789, 6.102], [0.082, 0.339, 7.181]], "S": [[13.937, 4.457, 5.363], [9.521, 14.13, 4.274], [8.508, 6.926, 8.302], [6.721, 13.555, 0.558], [1.732, 6.952, 3.924], [11.581, 2.865, 3.432], [13.092, 13.585, 3.362], [11.329, 11.059, 0.485], [5.435, 9.481, 8.19], [10.004, 5.955, 4.933], [9.036, 2.98, 6.017], [13.063, 7.904, 5.938], [6.041, 6.266, 13.808], [9.51, 5.865, 1.132], [8.688, 10.695, 8.566], [12.537, 6.424, 2.567], [8.115, 9.072, 5.658], [0.182, 1.647, 1.568], [8.584, 8.918, 13.752], [9.99, 9.091, 2.693], [3.215, 12.14, 7.086], [12.269, 1.038, 6.377], [6.841, 10.833, 2.579], [2.072, 8.805, 7.346], [6.417, 13.043, 9.355], [6.658, 12.063, 5.831], [4.479, 9.084, 4.847], [0.99, 10.498, 4.104], [8.102, 2.659, 2.414], [3.48, 9.283, 1.623], [6.282, 6.064, 5.693], [5.114, 0.955, 6.233], [1.092, 5.088, 1.327], [6.75, 7.324, 2.687], [1.479, 1.288, 5.338]], "Te": [[13.326, 14.094, 12.273], [1.626, 3.273, 12.208], [11.233, 11.226, 5.762], [9.019, 12.136, 12.285], [3.691, 12.85, 3.295], [4.255, 1.826, 2.464], [0.261, 2.801, 8.515], [12.22, 7.302, 12.102], [4.78, 5.857, 10.078], [11.605, 4.748, 8.307], [12.117, 11.231, 10.687], [2.798, 1.814, 9.2], [2.827, 13.946, 13.855], [10.863, 8.796, 10.236], [10.374, 14.209, 8.636], [3.412, 4.465, 6.067], [13.42, 11.291, 7.378], [11.946, 3.823, 13.649], [10.274, 0.28, 0.887], [0.965, 6.435, 9.251], [9.428, 1.815, 11.233], [4.7, 4.497, 1.873], [2.941, 13.167, 11.237], [5.67, 2.517, 12.427], [7.307, 2.967, 8.958], [0.838, 10.668, 13.915], [8.806, 5.547, 11.677], [3.803, 10.497, 11.223]]}}, "structure_relaxed_by_dft": {"cubic_cell_side_angstrom": 14.313, "positions_angstrom": {"As": [[13.756, 3.283, 11.284], [5.57, 10.495, 13.373], [14.026, 8.656, 0.997], [6.492, 12.826, 12.814], [8.406, 3.446, 13.064], [0.472, 6.557, 14.015], [7.386, 9.406, 12.027], [2.545, 7.482, 13.045]], "Ge": [[11.485, 1.315, 13.111], [12.317, 1.087, 2.499], [7.926, 9.094, 3.425], [9.127, 4.928, 9.103], [1.323, 3.356, 3.991], [1.538, 8.811, 2.66], [4.732, 13.173, 5.612], [11.506, 13.669, 5.223], [12.723, 11.695, 13.333], [4.7, 10.503, 3.081], [9.519, 2.134, 4.249], [5.207, 1.003, 0.068], [10.423, 6.888, 2.927], [6.231, 3.372, 3.786], [6.503, 7.046, 11.824], [6.631, 11.457, 8.011], [7.795, 7.177, 0.655], [2.531, 6.0, 11.098], [0.375, 9.487, 5.925], [1.351, 9.26, 11.679], [8.637, 12.688, 9.89], [13.915, 6.399, 4.373], [3.113, 1.923, 6.607], [3.792, 10.142, 6.713], [0.513, 3.031, 0.242], [13.191, 5.535, 10.389], [8.235, 1.037, 7.325], [8.236, 6.886, 5.999], [6.046, 3.985, 6.324], [0.07, 0.32, 7.219]], "S": [[13.982, 4.404, 5.299], [9.427, 14.208, 4.488], [8.464, 6.925, 8.246], [6.723, 13.717, 0.566], [1.73, 6.962, 3.916], [11.528, 2.842, 3.643], [12.907, 13.493, 3.533], [11.432, 11.129, 0.553], [5.367, 9.639, 8.205], [9.992, 5.934, 4.923], [9.121, 2.977, 6.262], [13.14, 7.865, 5.875], [6.121, 6.183, 13.863], [9.555, 5.836, 1.123], [8.587, 10.72, 8.729], [12.573, 6.353, 2.507], [8.079, 9.093, 5.648], [0.132, 1.765, 2.233], [8.657, 8.917, 13.827], [10.045, 9.082, 2.692], [3.209, 12.288, 6.993], [12.272, 0.995, 6.535], [6.885, 10.874, 2.566], [2.06, 8.93, 7.353], [6.423, 13.17, 9.441], [6.704, 12.152, 5.864], [4.464, 9.165, 4.828], [0.952, 10.504, 4.033], [8.074, 2.76, 2.652], [3.516, 9.27, 1.598], [6.197, 6.182, 5.576], [5.126, 0.967, 6.138], [1.2, 5.046, 1.24], [6.79, 7.349, 2.652], [1.44, 1.205, 5.262]], "Te": [[13.576, 14.128, 12.537], [1.985, 3.575, 12.032], [11.142, 11.275, 6.105], [9.035, 12.254, 12.437], [3.749, 12.908, 3.223], [4.14, 1.987, 2.356], [0.322, 2.757, 8.501], [12.435, 7.378, 12.123], [4.903, 6.172, 9.95], [11.659, 4.74, 8.369], [12.163, 11.324, 10.786], [2.841, 1.854, 9.204], [2.879, 14.208, 13.702], [10.948, 8.857, 10.299], [10.382, 14.226, 8.769], [3.367, 4.422, 6.114], [13.51, 11.204, 7.429], [12.327, 3.767, 13.724], [10.369, 0.399, 0.915], [0.897, 6.484, 9.096], [9.67, 1.899, 11.227], [4.699, 4.667, 2.101], [3.088, 13.279, 11.135], [5.941, 2.616, 12.435], [7.421, 2.931, 9.208], [0.824, 10.671, 13.971], [8.909, 5.723, 11.655], [3.858, 10.548, 11.345]]}}, "run_times": ["melt and quench on a learned NEP in LAMMPS, and an anneal on PET-MAD-S 1.6, 6 runs (99 to 101 atoms): 911 to 1,229 s each on 4 vCPUs (AMD EPYC).", "r²SCAN+rVV10 relaxation in VASP, 6 runs (99 to 101 atoms): 568 to 1,774 s each on 16 vCPUs (AMD EPYC, Intel Xeon).", "r²SCAN response to a field in VASP, 4 runs (99 to 101 atoms): 1,938 to 3,094 s each on 16 vCPUs (AMD EPYC).", "r²SCAN+rVV10 force constants in VASP, 4 runs (99 to 101 atoms): 505 to 975 s each on 16 vCPUs (AMD EPYC).", "r²SCAN+rVV10 elastic constants in VASP, 6 runs (99 to 101 atoms): 833 to 1,406 s each on 16 vCPUs (AMD EPYC, Intel Xeon).", "HSE06 levels in VASP, 4 runs (99 to 101 atoms): 183 to 191 s each on 16 vCPUs (AMD EPYC, Intel Xeon).", "r²SCAN optical spectrum in VASP, 4 runs (99 to 101 atoms): 649 to 965 s each on 16 vCPUs (AMD EPYC, Intel Xeon)."]}